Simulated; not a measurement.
{"formula": "ScSb3S6", "space_group": "P2_1/m", "property": "effective masses", "method": {"name": "r²SCAN+rVV10 without spin–orbit coupling or phonons, as the bare bands' conductivity masses, averaged over each edge's carriers at 300 K", "program": "The DFT code and BoltzTraP2 26.3.1", "known_error": "In our tests against HSE06 with spin–orbit coupling, r²SCAN's mean masses were 8% off for the electrons of 12 semiconductors and 13% off for the holes of nine, which were mostly too light."}, "notes": ["A carrier's mass is the harmonic mean over directions.", "The distance to the next band is the least at one k-point, among the states within 0.1 eV of the edge.", "Spin–orbit coupling on its heavy atoms can change the masses markedly.", "Coordinates of k are in the reciprocal axes of the conventional cell.", "The remaining notes are on the crystal's structure and ground state.", "Without spin–orbit coupling, a narrow gap in r²SCAN+rVV10 of a compound of Sb, Te, Hg or Tl can be too wide as well as too narrow."], "values": {"electron_mass_mₑ": 0.68, "electron_masses_by_direction_mₑ": {"at 15° from c": 0.4, "along b": 0.68, "at 15° from the normal to the bc plane": 2.2}, "electron_density_of_states_mass_mₑ": 1.1, "effective_density_of_conduction_states_at_300_K_per_cm3": 3e+19, "conduction_bottom_at": "near k = (0.14, 0, 0.09)", "distance_to_the_next_conduction_band_eV": 0.34, "hole_mass_mₑ": 0.98, "hole_masses_by_direction_mₑ": {"along b": 0.71, "at 4° from [10−1]": 0.82, "at 2° from [101]": 2.3}, "hole_density_of_states_mass_mₑ": 1.5, "effective_density_of_valence_states_at_300_K_per_cm3": 4.5e+19, "valence_top_at": "near k = (0.14, 0, 0.09)", "distance_to_the_next_valence_band_eV": 0.37}, "structure": {"cell": {"a": 10.998, "b": 3.721, "c": 11.532, "beta": 97.74}, "sites": [["Sc", "2e", 0.1814, 0.25, 0.0227], ["Sb", "2e", 0.3367, 0.25, 0.4043], ["Sb", "2e", 0.5734, 0.25, 0.1648], ["Sb", "2e", 0.9869, 0.25, 0.7122], ["S", "2e", 0.1138, 0.25, 0.4342], ["S", "2e", 0.2728, 0.25, 0.7954], ["S", "2e", 0.6306, 0.25, 0.4496], ["S", "2e", 0.6298, 0.25, 0.9667], ["S", "2e", 0.7981, 0.25, 0.8036], ["S", "2e", 0.9544, 0.25, 0.1003]], "relaxed_in": "r²SCAN+rVV10", "starting_structure": "a calculated one from the Alexandria database"}, "ground_state": {"method": "r²SCAN+rVV10", "program": "dft", "energy_above_hull_meV_per_atom": 50, "magnetic_order": "none"}, "run_times": {"this_property": ["r²SCAN+rVV10 single point with band energies, 7 runs (20 atoms, 56 k-points): from 8 s (bands at 2 k-points) to 39 s (bands at 149 k-points) on 16 vCPUs (AMD EPYC), summing to 2.5 min.", "BoltzTraP2, band interpolation and Boltzmann transport (20 atoms, 4 bands, 601 irreducible k-points): 17 s on 4 vCPUs (AMD EPYC).", "Together these used 41 vCPU-minutes."]}}